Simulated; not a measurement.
{"molecule": "Ru(allyl)2(CO)2", "what": "How bis(allyl)dicarbonylruthenium ionises, takes up an electron and breaks into ions, in the gas", "formula": "C8H10O2Ru", "ligands": {"allyl": "allyl", "CO": "carbonyl"}, "about": "Each species is calculated as one molecule in vacuum, in its lowest form found. Molecules are chosen to fill series, and some have never been made.", "series": ["The ions of Ru(CO)2X2, in the gas", "The ions of Ru(allyl)ₙ(CO)2, in the gas", "The ions of Ru(allyl)2(CO)ₙ, in the gas", "Ions by the loss of X from Ru(CO)2X2, in the gas", "Ions by the loss of allyl from Ru(allyl)2(CO)ₙ, in the gas", "Ions by the loss of CO from Ru(CO)2X2, in the gas", "Ions by the loss of CO from Ru(allyl)ₙ(CO)2, in the gas"], "method": {"program": "PySCF 2.15.1, with density fitting. Our own code converges most of its orbitals, by direct minimisation, moves the atoms, and does some of its sums in a faster order.", "structures": "Relaxed in ωB97X-D3(BJ) and def2-TZVP (def2-SVP on C and H past 12 atoms), with core potentials beyond Kr, and with diffuse s and p functions for an anion. Differences of its forces gave the harmonic vibrations. Hirshfeld's charges and spins rest on spherical, spin-restricted Hartree–Fock atoms in their ground configurations, with fractional fillings.", "search": "A neutral's shapes, conformers and spins were searched with the learned potential OrbMol-v2, and then with DFT. Each ion was relaxed in its likely spins, first in def2-SVP, from the neutral's structure, from forms that the potential proposed and, with up to 8 atoms, from stretched and bent ones. It's the lowest form that any start reached, even if its bonds changed. Other isomers weren't searched for, and may lie lower.", "energies": "Differences of single points on those structures, with all electrons and scalar relativity (X2C), in x2c-TZVPPall with diffuse s, p and d functions (on H, x2c-TZVPall with a diffuse s). Each electronic state is the lowest found in ωB97X-D3(BJ), and the other methods start from it. Open shells are unrestricted, and so is a singlet where that was found to lower it. The main method is ωB97M-V, whose VV10 term is added after convergence, and B2GP-PLYP is a double hybrid. Each species has the spin that is lowest in ωB97M-V, unless all three other functionals put another lower. PBE0, and r²SCAN more so, tend to spread a hole or an extra electron too widely, which makes such ions too stable. An anion counts only if it holds its electron, in ωB97M-V and at its own structure, since the energy of one that doesn't depends on the basis.", "shared_terms": "Every method's value includes the same spin–orbit shift, from two-component X2C with Boettger's screening, in a split-valence basis, with 30% exact and 70% non-collinear Slater exchange, whose spin part is scaled where a transition metal's spin would otherwise change. In tests that scaling itself lowered a state by up to 0.14 eV (2% of an ionisation energy), and which states had it isn't recorded. The shift can also miss much of a degenerate level's lowering, which matters most in small radicals of heavy metals. Adiabatic values and thresholds are for 0 K, with the same unscaled zero-point energies. Vertical ones have none. An affinity is positive where the anion lies below the neutral.", "neutrals_whose_search_was_refined_in_PBE0-D3(BJ)_in_dft": ["Ru(allyl)2(CO)2", "Ru(allyl)(CO)2", "allyl", "Ru(allyl)2(CO)", "CO"]}, "checks_against_measurements": ["On 24 measured vertical ionisation energies of transition metals' compounds (d⁰ and d¹⁰ halides and oxides, metallocenes and two carbonyls), ωB97M-V is off by a mean of 0.22 eV (2.3%), which passes the limit of 5% that was set beforehand, as do its trends. It had no case like this one, so this counts as unchecked.", "On 23 measured adiabatic ionisation energies of transition metals' compounds (small oxides, carbonyls, Cp compounds and three monofluorides), ωB97M-V is off by a mean of 0.22 eV (2.9%), which passes the limit of 5% that was set beforehand, as do its trends. It had no case like this one, so this counts as unchecked.", "On 36 measured adiabatic electron affinities of transition metals' compounds (mostly oxides and carbonyls, with only two halides), ωB97M-V is off by a mean of 0.20 eV (9.8%), which passes the limit of 12% that was set beforehand, as do its trends. It had no case like this one, so this counts as unchecked.", "On 14 measured vertical detachment energies (two thirds of them of metal halides' closed-shell anions), ωB97M-V is off by a mean of 0.13 eV (2.7%), but that is too few to judge. It gave no value for 1 more. Its mean signed error is -2.0%, and its largest is 0.22 eV. Its differences between related molecules are 17% off, and 5 of the 5 that are clearly not zero have the right sign. The other methods' mean errors are PBE0-D3(BJ) 11.1% on 14, r²SCAN-D4 15.0% on 14, B2GP-PLYP-D3(BJ) 5.4% on 14, CCSD(T) 1.2% on 14.", "On 16 measured thresholds of dissociative ionisation (of halomethanes, three hydrides and three carbonyls), ωB97M-V is off by a mean of 0.25 eV (2.1%), which passes the limit of 3% that was set beforehand, as do its trends. It had no case like this one, so this counts as unchecked.", "Vertical affinities and the other thresholds have no check of their own."], "check_of_the_search": "120 of these molecules, of up to 25 atoms, were drawn at random and calculated again from other starts, with twice the search. Of 63 main-group ones, 59 kept their ionisation energies and adiabatic affinity within 0.05 eV (about 0.5% of an ionisation energy), and in 1 a value changed by over 0.2 eV or only one search found the ion. Of 57 with a transition metal, 54 kept their ionisation energies and adiabatic affinity within 0.05 eV (about 0.5% of an ionisation energy), and in none a value changed by over 0.2 eV or only one search found the ion.", "check_in_a_second_code": "Psi4 1.11 repeated ωB97M-V's single points for 56 small molecules drawn at random, from its own first guess and with no search for the electronic state. Of 99 adiabatic ionisation energies and affinities, 88 agree within 0.02 eV (about 0.2% of an ionisation energy, or 1% of an affinity), and 9 differ by over 0.1 eV. In 8 of those Psi4's total energies are the higher, as they would be if it stopped in a higher state. The median difference is 0.3 meV. ", "ionisation": {"vertical_ionisation_energy": {"eV": {"ωB97M-V": 8.25, "PBE0-D3(BJ)": 8.25, "r²SCAN-D4": 8.28, "B2GP-PLYP-D3(BJ)": 8.44}, "agreement": "They agree on its sign, and span 0.19 eV (2% of ωB97M-V's).", "of_which_eV": {"spin–orbit": -0.01}}, "adiabatic_ionisation_energy": {"eV": {"ωB97M-V": 7.52, "PBE0-D3(BJ)": 7.57, "r²SCAN-D4": 7.57, "B2GP-PLYP-D3(BJ)": 7.68}, "agreement": "They agree on its sign, and span 0.16 eV (2% of ωB97M-V's).", "of_which_eV": {"zero-point": -0.04, "spin–orbit": 0.0}}, "the_ion's_relaxation_from_the_neutral's_structure_in_ωB97M-V_eV": -0.69, "the_orbital_that_is_emptied_in_ωB97M-V": {"percent_on": {"Ru 4d": 78, "C 2p": 11, "O 2p": 6}, "rms_radius_Å": 1.5, "without_that_electron_it_is_a": "doublet"}}, "attachment": {"adiabatic_electron_affinity": {"the_ion_is": "rearranged", "eV": {"ωB97M-V": 0.21, "PBE0-D3(BJ)": 0.37, "r²SCAN-D4": 0.56, "B2GP-PLYP-D3(BJ)": 0.29}, "agreement": "They agree on its sign, and span 0.35 eV (167% of ωB97M-V's).", "of_which_eV": {"zero-point": 0.17, "spin–orbit": 0.0}}, "anion's_vertical_detachment_energy": {"the_ion_is": "rearranged", "eV": {"ωB97M-V": 1.67, "PBE0-D3(BJ)": 1.72, "r²SCAN-D4": 1.73, "B2GP-PLYP-D3(BJ)": 1.76}, "agreement": "They agree on its sign, and span 0.09 eV (5% of ωB97M-V's).", "of_which_eV": {"spin–orbit": 0.0}}, "the_extra_electron's_orbital_in_the_relaxed_anion_in_ωB97M-V": {"percent_on": {"C 2p": 38, "Ru 4d": 36, "C 2s": 12, "O 2p": 5, "beyond the free atoms' filled and partly filled shells": 8}, "rms_radius_Å": 2.1, "without_that_electron_it_is_a": "singlet"}, "notes": ["At the neutral's structure, Ru(allyl)2(CO)2⁻ isn't bound in these calculations, so no vertical affinity is given.", "Ru(allyl)2(CO)2⁻ has 1 stretched or broken Ru–C bond (3.66 Å).", "A spectrum is unlikely to show the adiabatic value, since that form is so unlike the neutral, and a barrier may lie between them.", "In the search's def2-SVP, the lowest form with the neutral's bonds is a doublet 0.3 eV higher, which may not be a minimum."]}, "breaking": {"a_threshold_is": "The least energy that an electron has to bring, for two parts at rest in their lowest forms. An ion can appear later than that, since no barrier or rate of breaking is calculated, and attachment happens only at the molecule's resonances, which aren't calculated either. A negative threshold means that the step gives out energy. To break a bond into neutrals or an ion pair, an electron usually has to excite the molecule first, which can take several eV more than the energy given. Only the breaks that are listed were calculated, and another, such as one within a ligand or the loss of H2 or HX, may need less.", "breaks": [{"parts": [{"species": "Ru(allyl)(CO)2", "name": "(allyl)dicarbonylruthenium", "spins": {"Ru(allyl)(CO)2": "doublet", "Ru(allyl)(CO)2⁺": "singlet", "Ru(allyl)(CO)2⁻": "singlet"}, "in_ωB97M-V_eV": {"adiabatic ionisation energy": 7.23, "adiabatic electron affinity": 1.54}}, {"species": "allyl", "name": "allyl radical", "spins": {"allyl": "doublet", "allyl⁺": "singlet", "allyl⁻": "singlet"}, "in_ωB97M-V_eV": {"adiabatic ionisation energy": 8.01, "adiabatic electron affinity": 0.49}}], "thresholds": [{"bond dissociation energy at 0 K": "Ru(allyl)2(CO)2 → Ru(allyl)(CO)2 + allyl", "eV": {"ωB97M-V": 2.39, "PBE0-D3(BJ)": 2.28, "r²SCAN-D4": 2.22, "B2GP-PLYP-D3(BJ)": 2.69}, "agreement": "They agree on its sign, and span 0.47 eV (20% of ωB97M-V's).", "of_which_eV": {"zero-point": -0.21, "spin–orbit": -0.01}}, {"dissociative ionisation": "e⁻ + Ru(allyl)2(CO)2 → Ru(allyl)(CO)2⁺ + allyl + 2 e⁻", "eV": {"ωB97M-V": 9.62, "PBE0-D3(BJ)": 9.59, "r²SCAN-D4": 9.55, "B2GP-PLYP-D3(BJ)": 9.95}, "agreement": "They agree on its sign, and span 0.40 eV (4% of ωB97M-V's).", "of_which_eV": {"zero-point": -0.18, "spin–orbit": 0.0}, "dissociation_energy_of_Ru(allyl)2(CO)2⁺_into_these_in_ωB97M-V_eV": 2.1}, {"dissociative ionisation": "e⁻ + Ru(allyl)2(CO)2 → Ru(allyl)(CO)2 + allyl⁺ + 2 e⁻", "eV": {"ωB97M-V": 10.4, "PBE0-D3(BJ)": 10.47, "r²SCAN-D4": 10.52, "B2GP-PLYP-D3(BJ)": 10.66}, "agreement": "They agree on its sign, and span 0.26 eV (2% of ωB97M-V's).", "of_which_eV": {"zero-point": -0.15, "spin–orbit": -0.01}, "dissociation_energy_of_Ru(allyl)2(CO)2⁺_into_these_in_ωB97M-V_eV": 2.88}, {"dissociative attachment": "e⁻ + Ru(allyl)2(CO)2 → Ru(allyl)(CO)2⁻ + allyl", "eV": {"ωB97M-V": 0.85, "PBE0-D3(BJ)": 0.62, "r²SCAN-D4": 0.39, "B2GP-PLYP-D3(BJ)": 0.5}, "agreement": "They agree on its sign, and span 0.46 eV (54% of ωB97M-V's).", "of_which_eV": {"zero-point": -0.27, "spin–orbit": 0.0}, "dissociation_energy_of_Ru(allyl)2(CO)2⁻_into_these_in_ωB97M-V_eV": 1.06}, {"dissociative attachment": "e⁻ + Ru(allyl)2(CO)2 → Ru(allyl)(CO)2 + allyl⁻", "eV": {"ωB97M-V": 1.91, "PBE0-D3(BJ)": 1.88, "r²SCAN-D4": 1.88, "B2GP-PLYP-D3(BJ)": 2.23}, "agreement": "They agree on its sign, and span 0.35 eV (18% of ωB97M-V's).", "of_which_eV": {"zero-point": -0.29, "spin–orbit": -0.01}, "dissociation_energy_of_Ru(allyl)2(CO)2⁻_into_these_in_ωB97M-V_eV": 2.12}, {"ion pair": "e⁻ + Ru(allyl)2(CO)2 → Ru(allyl)(CO)2⁻ + allyl⁺ + e⁻", "eV": {"ωB97M-V": 8.86, "PBE0-D3(BJ)": 8.8, "r²SCAN-D4": 8.7, "B2GP-PLYP-D3(BJ)": 8.47}, "agreement": "They agree on its sign, and span 0.39 eV (4% of ωB97M-V's).", "of_which_eV": {"zero-point": -0.2, "spin–orbit": 0.0}}]}, {"parts": [{"species": "Ru(allyl)2(CO)", "name": "bis(allyl)(carbonyl)ruthenium", "spins": {"Ru(allyl)2(CO)": "singlet", "Ru(allyl)2(CO)⁺": "doublet", "Ru(allyl)2(CO)⁻": "doublet"}, "in_ωB97M-V_eV": {"adiabatic ionisation energy": 6.76, "adiabatic electron affinity": 0.8}}, {"species": "CO", "name": "carbon monoxide", "spins": {"CO": "singlet", "CO⁺": "doublet"}, "in_ωB97M-V_eV": {"adiabatic ionisation energy": 14.21}, "notes": ["No form of CO⁻ was found that holds its electron and lies less than 1 eV above CO, in ωB97X-D3(BJ) and without zero-point energy."]}], "thresholds": [{"bond dissociation energy at 0 K": "Ru(allyl)2(CO)2 → Ru(allyl)2(CO) + CO", "eV": {"ωB97M-V": 1.52, "PBE0-D3(BJ)": 1.68, "r²SCAN-D4": 1.7, "B2GP-PLYP-D3(BJ)": 1.74}, "agreement": "They agree on its sign, and span 0.22 eV (14% of ωB97M-V's).", "of_which_eV": {"zero-point": -0.15, "spin–orbit": 0.0}}, {"dissociative ionisation": "e⁻ + Ru(allyl)2(CO)2 → Ru(allyl)2(CO)⁺ + CO + 2 e⁻", "eV": {"ωB97M-V": 8.27, "PBE0-D3(BJ)": 8.54, "r²SCAN-D4": 8.71, "B2GP-PLYP-D3(BJ)": 8.74}, "agreement": "They agree on its sign, and span 0.47 eV (6% of ωB97M-V's).", "of_which_eV": {"zero-point": -0.09, "spin–orbit": -0.01}, "dissociation_energy_of_Ru(allyl)2(CO)2⁺_into_these_in_ωB97M-V_eV": 0.75}, {"dissociative ionisation": "e⁻ + Ru(allyl)2(CO)2 → Ru(allyl)2(CO) + CO⁺ + 2 e⁻", "eV": {"ωB97M-V": 15.73, "PBE0-D3(BJ)": 15.65, "r²SCAN-D4": 15.53, "B2GP-PLYP-D3(BJ)": 15.76}, "agreement": "They agree on its sign, and span 0.23 eV (1% of ωB97M-V's).", "of_which_eV": {"zero-point": -0.15, "spin–orbit": 0.0}, "dissociation_energy_of_Ru(allyl)2(CO)2⁺_into_these_in_ωB97M-V_eV": 8.21}, {"dissociative attachment": "e⁻ + Ru(allyl)2(CO)2 → Ru(allyl)2(CO)⁻ + CO", "eV": {"ωB97M-V": 0.72, "PBE0-D3(BJ)": 0.88, "r²SCAN-D4": 0.85, "B2GP-PLYP-D3(BJ)": 0.8}, "agreement": "They agree on its sign, and span 0.16 eV (22% of ωB97M-V's).", "of_which_eV": {"zero-point": -0.27, "spin–orbit": 0.0}, "dissociation_energy_of_Ru(allyl)2(CO)2⁻_into_these_in_ωB97M-V_eV": 0.93}, {"ion pair": "e⁻ + Ru(allyl)2(CO)2 → Ru(allyl)2(CO)⁻ + CO⁺ + e⁻", "eV": {"ωB97M-V": 14.93, "PBE0-D3(BJ)": 14.86, "r²SCAN-D4": 14.68, "B2GP-PLYP-D3(BJ)": 14.83}, "agreement": "They agree on its sign, and span 0.25 eV (2% of ωB97M-V's).", "of_which_eV": {"zero-point": -0.26, "spin–orbit": 0.0}}]}], "notes": ["In ωB97M-V the lowest dissociative ionisation here is e⁻ + Ru(allyl)2(CO)2 → Ru(allyl)2(CO)⁺ + CO + 2 e⁻, at 8.27 eV. It's the lowest in the other methods too.", "In ωB97M-V the lowest dissociative attachment here is e⁻ + Ru(allyl)2(CO)2 → Ru(allyl)2(CO)⁻ + CO, at 0.72 eV. Another is lower in PBE0-D3(BJ), r²SCAN-D4 and B2GP-PLYP-D3(BJ)."]}, "structures": [{"species": "Ru(allyl)2(CO)2", "spin": "singlet", "in_ωB97X-D3(BJ)": {"parts": [{"part": "Ru", "count": 1, "Hirshfeld_charge_e": 0.33}, {"part": "allyl", "count": 2, "distances_Å": {"Ru–C": [2.162, 2.224, 2.241]}, "Hirshfeld_charge_e": -0.11}, {"part": "CO", "count": 2, "distances_Å": {"Ru–C": 1.901}, "Hirshfeld_charge_e": -0.05}], "angles_degrees": {"C–Ru–C": [96], "C–Ru–allyl": [95, 127], "allyl–Ru–allyl": [119]}, "zero_point_energy_eV": 4.413, "atoms_Å": "Ru 0.000 0.000 0.000; C 0.105 -2.172 -0.467; C -0.161 -1.956 0.906; C 0.748 -1.229 1.718; H 1.123 -2.392 -0.799; H -0.686 -2.612 -1.080; H -1.172 -2.144 1.278; H 0.445 -0.993 2.743; H 1.823 -1.380 1.591; C -2.069 0.439 0.741; C -1.090 1.208 1.423; C -0.239 2.091 0.718; H -2.638 0.894 -0.075; H -2.624 -0.310 1.313; H -0.833 0.945 2.453; H -0.633 2.685 -0.111; H 0.588 2.552 1.264; C 1.832 0.238 -0.446; O 2.930 0.445 -0.692; C -0.669 0.459 -1.719; O -1.071 0.669 -2.769"}}, {"species": "Ru(allyl)2(CO)2⁺", "spin": "doublet", "⟨S²⟩_in_ωB97M-V": 0.76, "starts_relaxed": {"by the learned potential": 36, "by DFT": 3}, "in_ωB97X-D3(BJ)": {"parts": [{"part": "Ru", "count": 1, "Hirshfeld_charge_e": 0.42, "Hirshfeld_spin": 0.6}, {"part": "allyl", "count": 1, "distances_Å": {"Ru–C": [2.217, 2.243, 2.243]}, "Hirshfeld_charge_e": 0.2, "Hirshfeld_spin": 0.12}, {"part": "allyl", "count": 1, "distances_Å": {"Ru–C": [2.221, 2.226, 2.268]}, "Hirshfeld_charge_e": 0.22, "Hirshfeld_spin": 0.22}, {"part": "CO", "count": 1, "distances_Å": {"Ru–C": 1.948}, "Hirshfeld_charge_e": 0.09, "Hirshfeld_spin": 0.01}, {"part": "CO", "count": 1, "distances_Å": {"Ru–C": 1.928}, "Hirshfeld_charge_e": 0.08, "Hirshfeld_spin": 0.04}], "angles_degrees": {"C–Ru–C": [90], "C–Ru–allyl": [101, 103, 108, 115], "allyl–Ru–allyl": [132]}, "zero_point_energy_eV": 4.376, "atoms_Å": "Ru 0.000 0.000 0.000; C -1.333 -1.262 1.244; C -1.405 0.053 1.748; C -0.206 0.691 2.124; H -2.228 -1.734 0.830; H -0.581 -1.950 1.650; H -2.319 0.640 1.606; H -0.209 1.752 2.386; H 0.592 0.092 2.578; C 1.939 -1.113 -0.379; C 2.033 0.207 -0.869; C 1.833 1.262 0.052; H 1.994 -1.967 -1.059; H 2.174 -1.316 0.674; H 2.062 0.398 -1.946; H 2.209 1.148 1.073; H 1.784 2.291 -0.312; C -0.674 -1.092 -1.465; O -1.085 -1.732 -2.302; C -0.870 1.548 -0.752; O -1.342 2.469 -1.212"}}, {"species": "Ru(allyl)2(CO)2⁻", "spin": "doublet", "⟨S²⟩_in_ωB97M-V": 0.76, "starts_relaxed": {"by the learned potential": 32, "by DFT": 3}, "in_ωB97X-D3(BJ)": {"parts": [{"part": "Ru", "count": 1, "Hirshfeld_charge_e": 0.28, "Hirshfeld_spin": 0.5}, {"part": "allyl", "count": 1, "distances_Å": {"Ru–C": [2.17, 2.794, 3.665]}, "Hirshfeld_charge_e": -0.43, "Hirshfeld_spin": 0.16}, {"part": "allyl", "count": 1, "distances_Å": {"Ru–C": [2.162, 2.241, 2.255]}, "Hirshfeld_charge_e": -0.39, "Hirshfeld_spin": 0.14}, {"part": "CO", "count": 1, "distances_Å": {"Ru–C": 1.87}, "Hirshfeld_charge_e": -0.24, "Hirshfeld_spin": 0.13}, {"part": "CO", "count": 1, "distances_Å": {"Ru–C": 1.857}, "Hirshfeld_charge_e": -0.23, "Hirshfeld_spin": 0.07}], "angles_degrees": {"C–Ru–C": [98], "C–Ru–allyl": [86, 105, 126, 133], "allyl–Ru–allyl": [112]}, "zero_point_energy_eV": 4.241, "atoms_Å": "Ru 0.000 0.000 0.000; C 0.097 -2.168 -0.042; C -0.183 -2.423 1.378; C 0.700 -2.708 2.368; H 1.073 -2.567 -0.359; H -0.697 -2.556 -0.699; H -1.241 -2.336 1.672; H 1.773 -2.796 2.162; H 0.377 -2.806 3.410; C -2.233 0.092 0.166; C -1.596 0.966 1.093; C -0.768 2.024 0.631; H -2.639 0.504 -0.764; H -2.776 -0.776 0.557; H -1.546 0.676 2.151; H -1.050 2.575 -0.273; H -0.204 2.605 1.368; C 1.839 0.150 0.304; O 2.992 0.250 0.431; C 0.031 0.286 -1.835; O 0.087 0.469 -2.983"}}], "run_times": ["ωB97X-D3(BJ) relaxations of a neutral species, with its vibrations, and its single points in four functionals and with spin–orbit coupling, and its ions at that structure, its Hartree–Fock orbitals and its dipole in small fields, in PySCF (21 atoms): 1,220 s on 16 vCPUs (AMD EPYC).", "search over the ions' shapes, conformers and spins, with the learned potential OrbMol-v2, 4 runs (8 to 21 atoms): 38 to 294 s each on 4 vCPUs (AMD EPYC).", "ωB97X-D3(BJ) relaxations of a cation, with its vibrations, and its single points in four functionals and with spin–orbit coupling, in PySCF (21 atoms): 2,412 s on 16 vCPUs (AMD EPYC).", "ωB97X-D3(BJ) relaxations of an anion, with its vibrations, and its single points in four functionals and with spin–orbit coupling, in PySCF (21 atoms): 1,646 s on 16 vCPUs (AMD EPYC).", "ωB97X-D3(BJ) relaxations of a neutral species, with its vibrations, and its single points in four functionals and with spin–orbit coupling, and its ions at that structure, its Hartree–Fock orbitals and its dipole in small fields, in PySCF, 2 runs (13 to 19 atoms): 1,115 to 1,345 s each on 8 vCPUs (AMD EPYC).", "ωB97X-D3(BJ) relaxations of a cation, with its vibrations, and its single points in four functionals and with spin–orbit coupling, in PySCF, 2 runs (13 to 19 atoms): 814 to 2,497 s each on 8 vCPUs (AMD EPYC).", "ωB97X-D3(BJ) relaxations of an anion, with its vibrations, and its single points in four functionals and with spin–orbit coupling, in PySCF, 2 runs (13 to 19 atoms): 954 to 3,178 s each on 8 vCPUs (AMD EPYC).", "ωB97X-D3(BJ) relaxations of a neutral species, with its vibrations, and its single points in four functionals and with spin–orbit coupling, and its ions at that structure, its Hartree–Fock orbitals and its dipole in small fields, in PySCF, 2 runs (2 to 8 atoms): 21 to 275 s each on 4 vCPUs (AMD EPYC).", "ωB97X-D3(BJ) relaxations of a cation, with its vibrations, and its single points in four functionals and with spin–orbit coupling, in PySCF, 2 runs (2 to 8 atoms): 26 to 130 s each on 4 vCPUs (AMD EPYC).", "ωB97X-D3(BJ) relaxations of an anion, with its vibrations, and its single points in four functionals and with spin–orbit coupling, in PySCF (8 atoms): 205 s on 4 vCPUs (AMD EPYC).", "ωB97X-D3(BJ) relaxations of an anion, in PySCF (2 atoms): 14 s on 4 vCPUs (AMD EPYC)."]}